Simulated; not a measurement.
{"property": "capture of carriers at a defect's level", "host": "wurtzite BeO", "formula": "BeO", "space_group": "P6_3mc", "defect": "F on a site of O", "symbol": "F_O", "level": "(+1/0)", "series": ["Capture at the levels of F_O in wurtzite BeO", "Capture at the (+1/0) level of F_O in wurtzite BeO, alone and with a neighbouring defect", "Capture at the (+1/0) level of defects on a site of O in wurtzite BeO", "Capture at the (+1/0) level of F on an anion's site, in several hosts"], "method": "Every value is calculated by DFT, and not measured, in our plane-wave PAW DFT code. Each is under its method's name: the screened hybrid HSE06; DD-r²SCAN, which is r²SCAN with a share of 1/ε∞ = 0.338 of unscreened exact exchange; the middle-range hybrid HISS; or plain r²SCAN, whose gap is too narrow. The cell has 224 sites, on r²SCAN's lattice, with one mean-value k-point and smooth cutoffs centred on 510 eV (HSE06 and HISS) and 570 eV (DD-r²SCAN and r²SCAN). Each charge's start came from a search of many sites, shapes and spins in r²SCAN and HSE06, on an earlier build. HSE06 relaxed those starts. To find two states that a downhill path joins, one charge's structure is then given the other charge and relaxed. Each method relaxed both states at those spins, and followed each along the line through the minima, with closed shells kept unpolarised. Lower electronic states were searched for at both minima's structures, and not at the other points. The points take a looser SCF tolerance than the default, which moved a test's energy by under 0.2 meV. Where the carrier leaves its orbital on the defect, the difference of the two curves is extended as a straight line. Levels have Kumagai and Oba's correction (Phys. Rev. B 89, 195205), and count from that method's own band edges. The ions beyond the cell are added, as a second vibration that a point charge displaces, to the relaxation energies, Huang–Rhys factors, light, barriers and cross-sections. Cross-sections follow Alkauskas, Yan and Van de Walle (Phys. Rev. B 90, 075202), on each method's anharmonic curves. All take HSE06's electron–phonon coupling with the bands within 26 meV of the edge, uncorrected for the cell's charge, and a point charge's Sommerfeld factor at HSE06's harmonic mean mass. That analysis is by our own code. There is no spin–orbit coupling, dispersion term, vibrational entropy or narrowing of the gap by vibrations.", "lab_check": {"result": "This kind missed most of the marks that were set before it was compared with measurements. Only its levels passed. The figures are HSE06's, mostly for Si, Ge and GaN, and no gate oxide or silicon nitride was checked.", "levels": "Passed in HSE06 and DD-r²SCAN, and missed in the other two. 55 of 57 were found, and missed by 0.13 eV on average (10% of the gap), and by up to 0.67. DD-r²SCAN's missed by 0.13, HISS's by 0.18 and r²SCAN's by 0.28. Differences within a host missed by 0.14 eV, which is 90% of their mean size, though those over 0.2 eV had the right sign in 93% of pairs. The only three in oxides (Ga₂O₃ and ZnO) were all about 0.4 eV too shallow (34 to 71% of their depth). HSE06's gaps of GaN and AlN are 8% too narrow, and the other hybrids' 5 to 16% too wide. Oxides' gaps may be further off.", "relaxation_energies": "Missed. 20 were too large by 0.17 eV on average (53% of the measured mean), as an offset and not a factor, and the other hybrids' were larger still. In GaN about 0.07 eV of that comes from how the measured ones are defined. Changes within a host were good to 28%, and those over 0.1 eV had the right sign in 96% of pairs. Ten phonon energies were 37% too low, largely as they leave out the ions beyond the cell.", "light": "Missed. All 16 energies were too low, by 0.45 eV on average (17%; DD-r²SCAN's missed by 12% and HISS's by 11%) and by up to 1.3 in ZnO, though changes over 0.2 eV within a host all had the right sign. Ten widths in GaN were within 11% on average, but their order was unreliable.", "cross_sections": "Missed badly. 30 of 44 got a value. The 16 that release under three times their relaxation energy were off by a median factor of 10, and by up to 10⁵. The other 14 were off by a median factor of about 6,000, and by up to 10¹⁰ or more, nearly all too low, as were all 7 at attractive centres.", "barriers": "Missed. The cross-sections' own had a value for only 11, which missed by 0.02 eV on average, or as much as their size. Of the 16 classical barriers on the curves, 8 were under 0.1 eV, and the rest were 0.12 to 2.3 eV. So a high barrier or a small cross-section here doesn't show that the real capture is slow."}, "known_error": "A random sample, of 69 levels of 25 defects, was repeated in HSE06 in a cell about twice as large, at one k-point. In gaps over 2 eV the levels moved by 0.3% of the gap on average, the relaxation energies by 1.5% of their mean and the barriers by 5% of theirs. In narrower gaps those were 1.3%, 7% and 27%, the last mostly in a few cases. Cross-sections typically moved under twofold, but at worst by over 10⁵ (in Ge). By the later, fuller set of those repeats, about one in nine distances between the minima, and one in seven Huang–Rhys factors, moved by 10% or more. Searching 26 crossings in all coordinates changed their barriers by about 20% of their mean, and lowered 5 by over 0.1 eV. In a small cell, VASP's HSE06 repeated 172 sums of the two relaxation energies to 0.3% of their mean in the wider gaps, and to 0.5% in the narrower. In one more it ended in another electronic state, and was 55% higher. A barrier that rests on an extended curve is rough. Searching 61 defects again, with three times the random moves, found a lower state at 7 of their 183 stable charges (4%).", "definitions": "Q is the mass-weighted distance along the straight line from the higher charge's minimum (x = 0) to the lower's (x = 1). A charge's relaxation energy is its energy at the other's structure above its own minimum. Its phonon energy is from the cell's curvature along Q about that minimum, and its Huang–Rhys factor counts the phonons in its relaxation. A barrier on the curves is the least classical energy at which the two states meet, with the carrier at its band's edge. Tunnelling or a crossing off the line can make a real activation energy far lower, and a repulsive centre's field adds to it. Marcus's is (released − λ)²/4λ, for the mean relaxation energy λ, where the two are within twofold. A capture is inverted if it releases more than the final charge's relaxation energy. Light's energies are vertical ones, between the level and that band's edge. They're given where they lie in the gap and both charges keep the carrier on the defect, and don't show that it glows. A width is at half height, for a Gaussian. It takes one vibration along the line for all those in the cell, and so is narrower than they would give wherever soft and stiff ones both take part. A cross-section is for direct capture by many phonons alone, into one final structure, and is the coefficient over √(3kT/m), with the density-of-states mass. It leaves out capture through excited or hydrogen-like states, other vibrations, Auger capture and light, so a real one can be far larger. The carrier is taken to be in its band, though many oxides trap holes by themselves. A host's atom between the sites, with an empty site beside it, has sometimes just swung aside by about 1 Å, with its bonds whole. A small v is a vacancy.", "notes_with_values_in_HSE06_unless_they_name_another_method": ["Some of these results are doubtful; see the notes after them."], "band_gap_eV": {"HSE06": 9.56, "DD-r²SCAN": 11.71, "HISS": 10.84, "r²SCAN": 8.56}, "level_above_valence_band_eV": {"HSE06": 8.21, "DD-r²SCAN": 9.49, "HISS": 9.06, "r²SCAN": 7.43}, "distance_between_the_minima_u½Å": {"HSE06": 2.68, "DD-r²SCAN": 2.78, "HISS": 2.74, "r²SCAN": 2.69}, "longest_move_of_an_atom_Å": {"HSE06": 0.52, "DD-r²SCAN": 0.53, "HISS": 0.52, "r²SCAN": 0.51}, "part_of_each_relaxation_energy_from_ions_beyond_the_cell_eV": 0.35, "states": [{"charge": 1, "net_spin_μB": 0, "structure_in_HSE06": "One F lies on a 4-fold site of O, with 4 Be at 1.81 to 1.90 Å.", "relaxation_energy_eV": {"HSE06": 2.66, "DD-r²SCAN": 2.89, "HISS": 2.9, "r²SCAN": 2.74}, "phonon_energy_meV": {"HSE06": 54, "DD-r²SCAN": 55, "HISS": 55, "r²SCAN": 55}, "Huang_Rhys_factor": {"HSE06": 45.0, "DD-r²SCAN": 49.0, "HISS": 49.0, "r²SCAN": 46.0}}, {"charge": 0, "net_spin_μB": 1, "structure_in_HSE06": "One F lies 0.51 Å from a 4-fold site of O, with 3 Be at 1.59 to 1.91 Å.", "relaxation_is_a_rough_one_from_an_extended_curve_in": "HSE06, DD-r²SCAN, HISS and r²SCAN", "relaxation_energy_eV": {"HSE06": 2.07, "DD-r²SCAN": 2.56, "HISS": 2.46, "r²SCAN": 2.11}, "phonon_energy_meV": {"HSE06": 53, "DD-r²SCAN": 55, "HISS": 55, "r²SCAN": 53}, "Huang_Rhys_factor": {"HSE06": 35.0, "DD-r²SCAN": 42.0, "HISS": 41.0, "r²SCAN": 36.0}}], "electron_capture": {"reaction": "F_O(+1) + e⁻ → F_O(0)", "centre": "attractive", "energy_released_eV": {"HSE06": 1.35, "DD-r²SCAN": 2.22, "HISS": 1.78, "r²SCAN": 1.12}, "barrier_rests_on_an_extended_curve_in": "HSE06, DD-r²SCAN, HISS and r²SCAN", "barrier_on_the_curves_eV": {"HSE06": "0.0 to 0.1, by where the extension begins", "DD-r²SCAN": 0.01, "HISS": 0.06}, "Marcus's_barrier_eV": {"HSE06": 0.11, "DD-r²SCAN": 0.02, "HISS": 0.08, "r²SCAN": 0.17}, "absorbed_light_that_frees_the_carrier_eV": {"HSE06": 4.01, "DD-r²SCAN": 5.11, "HISS": 4.68, "r²SCAN": 3.86}, "doubts_on_the_cross_section": "An attractive centre often captures much faster through its hydrogen-like states. A value over 7.4e-14 cm² passes what s-wave scattering allows at 300 K, so it only shows that the capture is very fast.", "direct_multiphonon_cross_section_at_300_K_cm²": {"DD-r²SCAN": 2.3e-12, "HISS": 6.6e-13, "r²SCAN": 4.5e-14}, "its_range_among_the_hybrids_in_decades": 0.5, "in_HSE06": {"coupling_eV_per_u½Å": 0.16, "coupling_taken_at": "F_O(0)", "Sommerfeld_factor_at_300_K": 18.0}}, "hole_capture": {"reaction": "F_O(0) + h⁺ → F_O(+1)", "centre": "neutral", "energy_released_eV": {"HSE06": 8.21, "DD-r²SCAN": 9.49, "HISS": 9.06, "r²SCAN": 7.43}, "barrier_on_the_curves_eV": {"HSE06": "over 2.5", "DD-r²SCAN": "over 2.5", "HISS": "over 2.5", "r²SCAN": "over 2.5"}, "Marcus's_barrier_eV": {"HSE06": "over 2.5", "DD-r²SCAN": "over 2.5", "HISS": "over 2.5", "r²SCAN": "over 2.5"}, "emitted_light_eV": {"HSE06": 5.55, "DD-r²SCAN": 6.6, "HISS": 6.16, "r²SCAN": 4.7}, "its_width_at_0_K_eV": {"HSE06": 0.94, "DD-r²SCAN": 0.97, "HISS": 0.98, "r²SCAN": 0.96}, "doubts_on_the_cross_section": "In HSE06 the capture releases over three times its relaxation energy, where one vibration gives far too little, and other routes usually take over.", "direct_multiphonon_cross_section_at_300_K_cm²": {"HSE06": "under 1e-24", "DD-r²SCAN": "under 1e-24", "HISS": "under 1e-24", "r²SCAN": "under 1e-24"}, "in_HSE06": {"coupling_eV_per_u½Å": 0.017, "coupling_taken_at": "F_O(0)", "Sommerfeld_factor_at_300_K": 1.0}}, "agreement_between_methods": {"the_level_lies": {"in the gap's upper half": "HSE06, DD-r²SCAN, HISS and r²SCAN"}, "the_lower_barrier_on_the_curves_is": {"the electron's": "DD-r²SCAN, HISS and r²SCAN"}, "the_electron's_capture_is": {"not inverted": "HSE06, DD-r²SCAN, HISS and r²SCAN"}, "the_hole's_capture_is": {"inverted": "HSE06, DD-r²SCAN, HISS and r²SCAN"}, "range_of_λ_among_the_hybrids_as_percent_of_its_mean": 14}, "atoms_in_HSE06": {"orbital_that_takes_the_carrier": "By Löwdin's projections at x = 0.4 and one k-point, which can make like atoms differ, it has 31% on Be1 (mostly s), 20% on Be3 (mostly s), 6% on Be2 (mostly s) and 5% on Be4 (mostly s), and 3% on the half of the atoms that is furthest from the defect.", "bonds_and_near_distances_that_change_most_Å_from_+1_to_0": ["Be1–F1 1.805 → 2.246", "Be4–F1 1.902 → 1.588", "Be1–Be3 2.96 → 2.67", "Be2–F1 1.806 → 1.604", "O2–Be3 1.588 → 1.713", "Be3–F1 1.806 → 1.913", "O1–Be1 1.588 → 1.691"], "columns": "atom | place at x = 0, in Å from the defect's middle | move to x = 1, in Å | moments at x = 0 and 1, in μB | Bader charges likewise", "nearest_atoms": ["F1 | 0.00 0.00 0.00 | 0.22 0.34 -0.32 | 0.00 0.13 | -0.94 -1.03", "Be1 | 0.00 -1.71 0.58 | -0.13 0.06 0.08 | 0.00 0.22 | 1.75 1.38", "Be2 | 1.48 0.86 0.58 | -0.01 0.02 -0.06 | 0.00 0.02 | 1.75 1.75", "Be3 | -1.48 0.86 0.58 | 0.07 -0.17 0.03 | 0.00 0.15 | 1.75 1.64", "Be4 | 0.00 0.00 -1.90 | 0.04 0.05 0.03 | 0.00 0.01 | 1.75 1.75", "O1 | 1.34 -2.33 -0.01 | -0.04 0.03 0.03 | 0.00 0.01 | -1.75 -1.76", "O2 | -1.34 2.32 -0.01 | 0.00 -0.03 0.02 | 0.00 0.00 | -1.75 -1.74"]}, "curves_in_HSE06": {"columns": "x | Q in u½Å | the cell's energy in eV above its own minimum, of F_O(+1) | of F_O(0). Brackets mark a point that the curve leaves out, as one charge's electrons are changing their state there or before it, and a dash one that wasn't obtained.", "points": ["-0.95 | -2.55 | 2.621 | (3.728)", "-0.71 | -1.92 | 1.417 | (2.590)", "-0.48 | -1.28 | 0.614 | (1.830)", "-0.24 | -0.64 | 0.149 | (1.371)", "0.00 | 0.00 | 0.000 | (1.138)", "0.20 | 0.54 | 0.098 | (0.966)", "0.40 | 1.07 | 0.385 | 0.674", "0.60 | 1.61 | 0.852 | 0.342", "0.80 | 2.14 | 1.495 | 0.093", "1.00 | 2.68 | 2.312 | 0.000", "1.25 | 3.35 | 3.574 | 0.159", "1.48 | 3.98 | 4.990 | 0.607", "1.73 | 4.64 | 6.718 | 1.400", "1.99 | 5.33 | 8.796 | 2.595"]}, "host_crystal": {"primitive_cell_Å": ["2.6907 0.0000 0.0000", "-1.3454 2.3303 0.0000", "0.0000 0.0000 4.3706"], "supercell_matrix": [[-3, -5, 1], [-5, -3, -1], [4, 1, -2]], "nearest_image_Å": 12.5, "means_over_directions_in_r²SCAN": {"optical_permittivity": 2.96, "static_permittivity": 6.98, "mean_longitudinal_optical_phonon_meV": 137}, "masses_of_one_band_and_valley_in_HSE06": {"electron": {"density_of_states": 0.57, "harmonic_mean": 0.57}, "hole": {"density_of_states": 1.5, "harmonic_mean": 0.88}}}, "notes_on_the_results": {"notes_with_values_in_HSE06_unless_they_name_another_method": ["F_O(0) is never the lowest charge (a negative U), by at least 0.42 eV: +1 and -1 are equal at 7.79 eV from the valence band's edge.", "In HSE06, DD-r²SCAN and HISS the curves leave out one or more points at or between the minima, from where the energy or slope breaks from their trend, so barriers beyond that are less sure."]}, "run_times": ["HSE06 relaxation and search for lower electronic states in our DFT code, 3 runs (224 atoms): 16 to 22 s each on one H100.", "HSE06 in our DFT code: both charges' relaxations, the points of both curves, and the searches for lower electronic states (224 atoms): 153 s on one H100.", "HSE06 relaxation of the perfect supercell, and band edges in the primitive cell, in our DFT code (224 atoms): 22 s on one H100.", "HSE06 electron–phonon couplings with the band edges in our DFT code (224 atoms): 97 s on one H100.", "DD-r²SCAN in our DFT code: both charges' relaxations, the points of both curves, and the searches for lower electronic states (224 atoms): 200 s on one H100.", "DD-r²SCAN relaxation of the perfect supercell, and band edges in the primitive cell, in our DFT code (224 atoms): 15 s on one H100.", "HISS in our DFT code: both charges' relaxations, the points of both curves, and the searches for lower electronic states (224 atoms): 216 s on one H100.", "HISS relaxation of the perfect supercell, and band edges in the primitive cell, in our DFT code (224 atoms): 36 s on one H100.", "r²SCAN in our DFT code: both charges' relaxations, the points of both curves, and the searches for lower electronic states (224 atoms): 695 s on 32 vCPUs (Intel Xeon 6975P-C).", "r²SCAN relaxation of the perfect supercell, and band edges in the primitive cell, in our DFT code (224 atoms): 17 s on 32 vCPUs (Intel Xeon 6975P-C)."]}